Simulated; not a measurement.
{"series": "N on the O site of amorphous SiO₂ in a stack of SiO₂ on the polar faces of Al₀.₂₅Ga₀.₇₅N, by its depth at interface 1, the metal face, (0001), of Al₀.₂₅Ga₀.₇₅N under SiO₂", "what_changes": "its depth, and with it the local bonds and strain, and the potential of any built-in field, which in a glass is an accident of this small cell", "about": "These values are gathered from the members' own records, and the series may have further members that aren't given here. A pair of members is compared in the methods that have both. The methods disagree on it if two put it in opposite orders, each by more than any stated margin, and it's otherwise too close to tell if one is within that margin. Signs are counted likewise. A percentage is null where the mean size is within the margin. Agreement between methods doesn't show that they're right.", "quantities": [{"quantity": "the level +3/+2, in eV over the valence edge of Al₀.₂₅Ga₀.₇₅N", "methods_and_checks": ["Plane-wave PAW DFT, with waves that fade out about a cutoff of 510 eV and end at 561, the one k-point (¼, ¼, ¼) and 0.01 eV of Gaussian smearing. The meta-GGA r²SCAN and the screened hybrid HSE06 each relaxed all the atoms, at a fixed lattice. Each cell is a periodic stack of 200 to 350 atoms or so, and a charge's images are corrected for in a model of layered dielectrics. Each charge has the lowest form that a search found near that site with the charge kept at the defect. Where a level lies outside the stack's gap, one of its charges is only metastable, and may lie several eV over a form that gives its carrier to the bands. A layer's band edges are calculated apart, in the same functional on a k-mesh, and lined up by the potential at its inner atoms. They are the bulk material's, and lack a thin layer's confinement, though a monolayer's are those of the lone sheet. A crystal's have r²SCAN's shift from spin–orbit coupling, which nothing else has, and a glass's lie in the tails of its bands. Against 10 measured levels of dangling bonds at Si and SiC under SiO₂, HSE06 was 0.58 eV off on average (28% of the gap). That failed our check, as it did no better between like cases than predicting no change. On Si its +1/0 levels were on average 0.31 eV too low (28%), and its 0/−1 levels 0.13 eV too high (12%). On SiC those of a C adatom over a second-layer C, which may not be the measured centre, were 2.01 eV too high (62%). On the hollow site, which was tried afterwards, its +1/0 level was 0.43 eV too low (13%), and its 0/−1 level 0.92 eV too high (28%). Against 46 measured levels of main-group defects in bulk crystals, placed in the middle of such stacks' channels, HSE06 gave a value for 43, and was 0.13 eV off on average (7% of the gap). That missed our marks, but beat predicting no change between like cases. Against 24 measured levels of transition metals placed likewise, HSE06 was 0.18 eV off on average (13% of the gap). That passed our check. Against 9 measured levels in insulators, which are less surely assigned, HSE06 gave a value for 7, and was 0.54 eV off on average (8% of the insulator's calculated gap), mostly too low. That missed our marks, but beat predicting no change between like cases. Against 36 measured valence offsets at insulators, HSE06 was 0.73 eV off on average (36% of their size), mostly too low. That missed our marks, but beat predicting no change between like cases. HSE06's isotropic hyperfine couplings were a median of 22% from 9 measured ones. That missed our marks, but beat predicting no change between like cases."], "members": [{"member": "1.1 Å into the amorphous SiO₂ from interface 1, the metal face, (0001), of Al₀.₂₅Ga₀.₇₅N under SiO₂ (at O238, which was bonded to one Al and one Si)", "note": "The starts as nitrite, in charge +5, lay too high to count or didn't keep that charge at the defect, in HSE06 too.", "HSE06": -0.18, "HISS": 0.05, "TASK": -0.7, "r²SCAN": -0.56}, {"member": "1.3 Å into the amorphous SiO₂ from interface 1, the metal face, (0001), of Al₀.₂₅Ga₀.₇₅N under SiO₂ (at O243, which was bonded to two Si and one Ga)", "note": "In HSE06 these two charges are never the lowest together. In HSE06 these atoms have left their sites in the clean stack, by up to 3.3 Å: in charge +5, +3 and +2, Si204 and O261; in charge +4, Si204, O228, O242 and O261. The energies and levels of such a charge include that rearrangement. In HSE06's charge +5 and +4 the defect's rebonding has left Si189 short of a bond, about 5 Å away and 4.1 Å into the amorphous SiO₂ from interface 1, the metal face, (0001), of Al₀.₂₅Ga₀.₇₅N under SiO₂. A carrier on such an atom counts as staying at the defect, but the place given and the model of the images don't follow it there. A cell of twice the area moves HSE06's energy of charge +5 by -0.17 eV and +4 by -0.25 eV, so the values aren't converged to better than that.", "HSE06": -0.84, "HISS": -0.68, "TASK": -1.12}], "agreement": {"margin": 0.05, "HISS against HSE06": {"on_each_member's_sign": {"agree": 1, "disagree": 0, "too_close_to_tell": 1}, "on_each_pair's_order": {"agree": 1, "disagree": 0}, "mean_difference": 0.195, "mean_absolute_difference_as_percent_of_the_mean_size": 38.2, "mean_absolute_difference_in_changes_between_members_as_percent_of_their_mean_size": 10.6}, "TASK against HSE06": {"on_each_member's_sign": {"agree": 2, "disagree": 0}, "on_each_pair's_order": {"agree": 1, "disagree": 0}, "mean_difference": -0.4, "mean_absolute_difference_as_percent_of_the_mean_size": 78.4, "mean_absolute_difference_in_changes_between_members_as_percent_of_their_mean_size": 36.4}}}, {"quantity": "the level +2/+1, in eV over the valence edge of Al₀.₂₅Ga₀.₇₅N", "methods_and_checks": ["Plane-wave PAW DFT, with waves that fade out about a cutoff of 510 eV and end at 561, the one k-point (¼, ¼, ¼) and 0.01 eV of Gaussian smearing. The meta-GGA r²SCAN and the screened hybrid HSE06 each relaxed all the atoms, at a fixed lattice. Each cell is a periodic stack of 200 to 350 atoms or so, and a charge's images are corrected for in a model of layered dielectrics. Each charge has the lowest form that a search found near that site with the charge kept at the defect. Where a level lies outside the stack's gap, one of its charges is only metastable, and may lie several eV over a form that gives its carrier to the bands. A layer's band edges are calculated apart, in the same functional on a k-mesh, and lined up by the potential at its inner atoms. They are the bulk material's, and lack a thin layer's confinement, though a monolayer's are those of the lone sheet. A crystal's have r²SCAN's shift from spin–orbit coupling, which nothing else has, and a glass's lie in the tails of its bands. Against 10 measured levels of dangling bonds at Si and SiC under SiO₂, HSE06 was 0.58 eV off on average (28% of the gap). That failed our check, as it did no better between like cases than predicting no change. On Si its +1/0 levels were on average 0.31 eV too low (28%), and its 0/−1 levels 0.13 eV too high (12%). On SiC those of a C adatom over a second-layer C, which may not be the measured centre, were 2.01 eV too high (62%). On the hollow site, which was tried afterwards, its +1/0 level was 0.43 eV too low (13%), and its 0/−1 level 0.92 eV too high (28%). Against 46 measured levels of main-group defects in bulk crystals, placed in the middle of such stacks' channels, HSE06 gave a value for 43, and was 0.13 eV off on average (7% of the gap). That missed our marks, but beat predicting no change between like cases. Against 24 measured levels of transition metals placed likewise, HSE06 was 0.18 eV off on average (13% of the gap). That passed our check. Against 9 measured levels in insulators, which are less surely assigned, HSE06 gave a value for 7, and was 0.54 eV off on average (8% of the insulator's calculated gap), mostly too low. That missed our marks, but beat predicting no change between like cases. Against 36 measured valence offsets at insulators, HSE06 was 0.73 eV off on average (36% of their size), mostly too low. That missed our marks, but beat predicting no change between like cases. HSE06's isotropic hyperfine couplings were a median of 22% from 9 measured ones. That missed our marks, but beat predicting no change between like cases."], "members": [{"member": "1.1 Å into the amorphous SiO₂ from interface 1, the metal face, (0001), of Al₀.₂₅Ga₀.₇₅N under SiO₂ (at O238, which was bonded to one Al and one Si)", "note": "The starts as nitrite, in charge +5, lay too high to count or didn't keep that charge at the defect, in HSE06 too.", "HSE06": 0.63, "HISS": 1.07, "TASK": 0.18, "r²SCAN": 0.08}, {"member": "1.3 Å into the amorphous SiO₂ from interface 1, the metal face, (0001), of Al₀.₂₅Ga₀.₇₅N under SiO₂ (at O243, which was bonded to two Si and one Ga)", "note": "In HSE06 these two charges are never the lowest together. In HSE06 these atoms have left their sites in the clean stack, by up to 3.3 Å: in charge +5, +3 and +2, Si204 and O261; in charge +4, Si204, O228, O242 and O261. The energies and levels of such a charge include that rearrangement. In HSE06's charge +5 and +4 the defect's rebonding has left Si189 short of a bond, about 5 Å away and 4.1 Å into the amorphous SiO₂ from interface 1, the metal face, (0001), of Al₀.₂₅Ga₀.₇₅N under SiO₂. A carrier on such an atom counts as staying at the defect, but the place given and the model of the images don't follow it there. A cell of twice the area moves HSE06's energy of charge +5 by -0.17 eV and +4 by -0.25 eV, so the values aren't converged to better than that.", "HSE06": 1.26, "HISS": 1.79, "TASK": 0.58, "r²SCAN": 0.6}, {"member": "2.2 Å into the amorphous SiO₂ from interface 1, the metal face, (0001), of Al₀.₂₅Ga₀.₇₅N under SiO₂ (at O263, which was bonded to two Si)", "note": "In HSE06 these atoms have left their sites in the clean stack, by up to 2.1 Å: in charge +2, −1 and −2, O154. The energies and levels of such a charge include that rearrangement. ", "HSE06": 0.85, "HISS": 1.22, "TASK": 0.26, "r²SCAN": 0.3}, {"member": "5.6 Å into the amorphous SiO₂ from interface 1, the metal face, (0001), of Al₀.₂₅Ga₀.₇₅N under SiO₂ (at O218, which was bonded to two Si)", "note": "In HSE06 these two charges are never the lowest together. The starts as nitrite, in charge +5, lay too high to count or didn't keep that charge at the defect, in HSE06 too.", "HSE06": 0.47, "HISS": 0.68, "TASK": -0.56, "r²SCAN": -0.24}], "agreement": {"margin": 0.05, "HISS against HSE06": {"on_each_member's_sign": {"agree": 4, "disagree": 0}, "on_each_pair's_order": {"agree": 6, "disagree": 0}, "mean_difference": 0.388, "mean_absolute_difference_as_percent_of_the_mean_size": 48.3, "mean_absolute_difference_in_changes_between_members_as_percent_of_their_mean_size": 39.8}, "TASK against HSE06": {"on_each_member's_sign": {"agree": 3, "disagree": 1}, "on_each_pair's_order": {"agree": 6, "disagree": 0}, "mean_difference": -0.688, "mean_absolute_difference_as_percent_of_the_mean_size": 85.7, "mean_absolute_difference_in_changes_between_members_as_percent_of_their_mean_size": 70.7}, "r²SCAN against HSE06": {"on_each_member's_sign": {"agree": 3, "disagree": 1}, "on_each_pair's_order": {"agree": 6, "disagree": 0}, "mean_difference": -0.618, "mean_absolute_difference_as_percent_of_the_mean_size": 76.9, "mean_absolute_difference_in_changes_between_members_as_percent_of_their_mean_size": 22.8}}}, {"quantity": "the level +1/0, in eV over the valence edge of Al₀.₂₅Ga₀.₇₅N", "methods_and_checks": ["Plane-wave PAW DFT, with waves that fade out about a cutoff of 510 eV and end at 561, the one k-point (¼, ¼, ¼) and 0.01 eV of Gaussian smearing. The meta-GGA r²SCAN and the screened hybrid HSE06 each relaxed all the atoms, at a fixed lattice. Each cell is a periodic stack of 200 to 350 atoms or so, and a charge's images are corrected for in a model of layered dielectrics. Each charge has the lowest form that a search found near that site with the charge kept at the defect. Where a level lies outside the stack's gap, one of its charges is only metastable, and may lie several eV over a form that gives its carrier to the bands. A layer's band edges are calculated apart, in the same functional on a k-mesh, and lined up by the potential at its inner atoms. They are the bulk material's, and lack a thin layer's confinement, though a monolayer's are those of the lone sheet. A crystal's have r²SCAN's shift from spin–orbit coupling, which nothing else has, and a glass's lie in the tails of its bands. Against 10 measured levels of dangling bonds at Si and SiC under SiO₂, HSE06 was 0.58 eV off on average (28% of the gap). That failed our check, as it did no better between like cases than predicting no change. On Si its +1/0 levels were on average 0.31 eV too low (28%), and its 0/−1 levels 0.13 eV too high (12%). On SiC those of a C adatom over a second-layer C, which may not be the measured centre, were 2.01 eV too high (62%). On the hollow site, which was tried afterwards, its +1/0 level was 0.43 eV too low (13%), and its 0/−1 level 0.92 eV too high (28%). Against 46 measured levels of main-group defects in bulk crystals, placed in the middle of such stacks' channels, HSE06 gave a value for 43, and was 0.13 eV off on average (7% of the gap). That missed our marks, but beat predicting no change between like cases. Against 24 measured levels of transition metals placed likewise, HSE06 was 0.18 eV off on average (13% of the gap). That passed our check. Against 9 measured levels in insulators, which are less surely assigned, HSE06 gave a value for 7, and was 0.54 eV off on average (8% of the insulator's calculated gap), mostly too low. That missed our marks, but beat predicting no change between like cases. Against 36 measured valence offsets at insulators, HSE06 was 0.73 eV off on average (36% of their size), mostly too low. That missed our marks, but beat predicting no change between like cases. HSE06's isotropic hyperfine couplings were a median of 22% from 9 measured ones. That missed our marks, but beat predicting no change between like cases."], "members": [{"member": "1.1 Å into the amorphous SiO₂ from interface 1, the metal face, (0001), of Al₀.₂₅Ga₀.₇₅N under SiO₂ (at O238, which was bonded to one Al and one Si)", "note": "The starts as nitrite, in charge +5, lay too high to count or didn't keep that charge at the defect, in HSE06 too.", "HSE06": 1.67, "HISS": 1.92, "TASK": 0.57, "r²SCAN": 0.89}, {"member": "1.3 Å into the amorphous SiO₂ from interface 1, the metal face, (0001), of Al₀.₂₅Ga₀.₇₅N under SiO₂ (at O243, which was bonded to two Si and one Ga)", "note": "In HSE06 these two charges are never the lowest together. In HSE06 these atoms have left their sites in the clean stack, by up to 3.3 Å: in charge +5, +3 and +2, Si204 and O261; in charge +4, Si204, O228, O242 and O261. The energies and levels of such a charge include that rearrangement. In HSE06's charge +5 and +4 the defect's rebonding has left Si189 short of a bond, about 5 Å away and 4.1 Å into the amorphous SiO₂ from interface 1, the metal face, (0001), of Al₀.₂₅Ga₀.₇₅N under SiO₂. A carrier on such an atom counts as staying at the defect, but the place given and the model of the images don't follow it there. A cell of twice the area moves HSE06's energy of charge +5 by -0.17 eV and +4 by -0.25 eV, so the values aren't converged to better than that.", "HSE06": 0.23, "HISS": 0.47, "TASK": -0.67, "r²SCAN": -0.51}, {"member": "2.2 Å into the amorphous SiO₂ from interface 1, the metal face, (0001), of Al₀.₂₅Ga₀.₇₅N under SiO₂ (at O263, which was bonded to two Si)", "note": "In HSE06 these atoms have left their sites in the clean stack, by up to 2.1 Å: in charge +2, −1 and −2, O154. The energies and levels of such a charge include that rearrangement. ", "HSE06": 1.25, "HISS": 1.63, "TASK": -0.17, "r²SCAN": 0.33}, {"member": "5.6 Å into the amorphous SiO₂ from interface 1, the metal face, (0001), of Al₀.₂₅Ga₀.₇₅N under SiO₂ (at O218, which was bonded to two Si)", "note": "In HSE06 these two charges are never the lowest together. The starts as nitrite, in charge +5, lay too high to count or didn't keep that charge at the defect, in HSE06 too.", "HSE06": 0.33, "HISS": 0.86, "TASK": -0.09, "r²SCAN": -0.24}], "agreement": {"margin": 0.05, "HISS against HSE06": {"on_each_member's_sign": {"agree": 4, "disagree": 0}, "on_each_pair's_order": {"agree": 6, "disagree": 0}, "mean_difference": 0.35, "mean_absolute_difference_as_percent_of_the_mean_size": 40.2, "mean_absolute_difference_in_changes_between_members_as_percent_of_their_mean_size": 19.1}, "TASK against HSE06": {"on_each_member's_sign": {"agree": 1, "disagree": 3}, "on_each_pair's_order": {"agree": 5, "disagree": 1}, "mean_difference": -0.96, "mean_absolute_difference_as_percent_of_the_mean_size": 110.3, "mean_absolute_difference_in_changes_between_members_as_percent_of_their_mean_size": 61.1}, "r²SCAN against HSE06": {"on_each_member's_sign": {"agree": 2, "disagree": 2}, "on_each_pair's_order": {"agree": 6, "disagree": 0}, "mean_difference": -0.752, "mean_absolute_difference_as_percent_of_the_mean_size": 86.5, "mean_absolute_difference_in_changes_between_members_as_percent_of_their_mean_size": 20.8}}}, {"quantity": "the level 0/−1, in eV over the valence edge of Al₀.₂₅Ga₀.₇₅N", "methods_and_checks": ["Plane-wave PAW DFT, with waves that fade out about a cutoff of 510 eV and end at 561, the one k-point (¼, ¼, ¼) and 0.01 eV of Gaussian smearing. The meta-GGA r²SCAN and the screened hybrid HSE06 each relaxed all the atoms, at a fixed lattice. Each cell is a periodic stack of 200 to 350 atoms or so, and a charge's images are corrected for in a model of layered dielectrics. Each charge has the lowest form that a search found near that site with the charge kept at the defect. Where a level lies outside the stack's gap, one of its charges is only metastable, and may lie several eV over a form that gives its carrier to the bands. A layer's band edges are calculated apart, in the same functional on a k-mesh, and lined up by the potential at its inner atoms. They are the bulk material's, and lack a thin layer's confinement, though a monolayer's are those of the lone sheet. A crystal's have r²SCAN's shift from spin–orbit coupling, which nothing else has, and a glass's lie in the tails of its bands. Against 10 measured levels of dangling bonds at Si and SiC under SiO₂, HSE06 was 0.58 eV off on average (28% of the gap). That failed our check, as it did no better between like cases than predicting no change. On Si its +1/0 levels were on average 0.31 eV too low (28%), and its 0/−1 levels 0.13 eV too high (12%). On SiC those of a C adatom over a second-layer C, which may not be the measured centre, were 2.01 eV too high (62%). On the hollow site, which was tried afterwards, its +1/0 level was 0.43 eV too low (13%), and its 0/−1 level 0.92 eV too high (28%). Against 46 measured levels of main-group defects in bulk crystals, placed in the middle of such stacks' channels, HSE06 gave a value for 43, and was 0.13 eV off on average (7% of the gap). That missed our marks, but beat predicting no change between like cases. Against 24 measured levels of transition metals placed likewise, HSE06 was 0.18 eV off on average (13% of the gap). That passed our check. Against 9 measured levels in insulators, which are less surely assigned, HSE06 gave a value for 7, and was 0.54 eV off on average (8% of the insulator's calculated gap), mostly too low. That missed our marks, but beat predicting no change between like cases. Against 36 measured valence offsets at insulators, HSE06 was 0.73 eV off on average (36% of their size), mostly too low. That missed our marks, but beat predicting no change between like cases. HSE06's isotropic hyperfine couplings were a median of 22% from 9 measured ones. That missed our marks, but beat predicting no change between like cases."], "members": [{"member": "1.1 Å into the amorphous SiO₂ from interface 1, the metal face, (0001), of Al₀.₂₅Ga₀.₇₅N under SiO₂ (at O238, which was bonded to one Al and one Si)", "note": "The starts as nitrite, in charge +5, lay too high to count or didn't keep that charge at the defect, in HSE06 too.", "HSE06": 2.64, "HISS": 3.2, "TASK": 2.27, "r²SCAN": 2.13}, {"member": "1.3 Å into the amorphous SiO₂ from interface 1, the metal face, (0001), of Al₀.₂₅Ga₀.₇₅N under SiO₂ (at O243, which was bonded to two Si and one Ga)", "note": "In HSE06 these atoms have left their sites in the clean stack, by up to 3.3 Å: in charge +5, +3 and +2, Si204 and O261; in charge +4, Si204, O228, O242 and O261. The energies and levels of such a charge include that rearrangement. In HSE06's charge +5 and +4 the defect's rebonding has left Si189 short of a bond, about 5 Å away and 4.1 Å into the amorphous SiO₂ from interface 1, the metal face, (0001), of Al₀.₂₅Ga₀.₇₅N under SiO₂. A carrier on such an atom counts as staying at the defect, but the place given and the model of the images don't follow it there. A cell of twice the area moves HSE06's energy of charge +5 by -0.17 eV and +4 by -0.25 eV, so the values aren't converged to better than that.", "HSE06": 1.64, "HISS": 2.11, "TASK": 1.12, "r²SCAN": 1.16}, {"member": "2.2 Å into the amorphous SiO₂ from interface 1, the metal face, (0001), of Al₀.₂₅Ga₀.₇₅N under SiO₂ (at O263, which was bonded to two Si)", "note": "In HSE06 these atoms have left their sites in the clean stack, by up to 2.1 Å: in charge +2, −1 and −2, O154. The energies and levels of such a charge include that rearrangement. ", "HSE06": 1.29, "HISS": 2.03, "TASK": 0.38, "r²SCAN": 0.67}, {"member": "5.6 Å into the amorphous SiO₂ from interface 1, the metal face, (0001), of Al₀.₂₅Ga₀.₇₅N under SiO₂ (at O218, which was bonded to two Si)", "note": "The starts as nitrite, in charge +5, lay too high to count or didn't keep that charge at the defect, in HSE06 too.", "HSE06": 2.58, "HISS": 3.17, "TASK": 2.0, "r²SCAN": 2.02}], "agreement": {"margin": 0.05, "HISS against HSE06": {"on_each_member's_sign": {"agree": 4, "disagree": 0}, "on_each_pair's_order": {"agree": 5, "disagree": 0, "too_close_to_tell": 1}, "mean_difference": 0.59, "mean_absolute_difference_as_percent_of_the_mean_size": 29.0, "mean_absolute_difference_in_changes_between_members_as_percent_of_their_mean_size": 16.8}, "TASK against HSE06": {"on_each_member's_sign": {"agree": 4, "disagree": 0}, "on_each_pair's_order": {"agree": 6, "disagree": 0}, "mean_difference": -0.595, "mean_absolute_difference_as_percent_of_the_mean_size": 29.2, "mean_absolute_difference_in_changes_between_members_as_percent_of_their_mean_size": 33.7}, "r²SCAN against HSE06": {"on_each_member's_sign": {"agree": 4, "disagree": 0}, "on_each_pair's_order": {"agree": 6, "disagree": 0}, "mean_difference": -0.543, "mean_absolute_difference_as_percent_of_the_mean_size": 26.6, "mean_absolute_difference_in_changes_between_members_as_percent_of_their_mean_size": 9.4}}}, {"quantity": "the formation energy of charge +3, in eV, with atoms exchanged with their elements and the Fermi level at the valence edge of Al₀.₂₅Ga₀.₇₅N", "methods_and_checks": ["Plane-wave PAW DFT, with waves that fade out about a cutoff of 510 eV and end at 561, the one k-point (¼, ¼, ¼) and 0.01 eV of Gaussian smearing. The meta-GGA r²SCAN and the screened hybrid HSE06 each relaxed all the atoms, at a fixed lattice. Each cell is a periodic stack of 200 to 350 atoms or so, and a charge's images are corrected for in a model of layered dielectrics. Each charge has the lowest form that a search found near that site with the charge kept at the defect. Where a level lies outside the stack's gap, one of its charges is only metastable, and may lie several eV over a form that gives its carrier to the bands. A layer's band edges are calculated apart, in the same functional on a k-mesh, and lined up by the potential at its inner atoms. They are the bulk material's, and lack a thin layer's confinement, though a monolayer's are those of the lone sheet. A crystal's have r²SCAN's shift from spin–orbit coupling, which nothing else has, and a glass's lie in the tails of its bands. Against 10 measured levels of dangling bonds at Si and SiC under SiO₂, HSE06 was 0.58 eV off on average (28% of the gap). That failed our check, as it did no better between like cases than predicting no change. On Si its +1/0 levels were on average 0.31 eV too low (28%), and its 0/−1 levels 0.13 eV too high (12%). On SiC those of a C adatom over a second-layer C, which may not be the measured centre, were 2.01 eV too high (62%). On the hollow site, which was tried afterwards, its +1/0 level was 0.43 eV too low (13%), and its 0/−1 level 0.92 eV too high (28%). Against 46 measured levels of main-group defects in bulk crystals, placed in the middle of such stacks' channels, HSE06 gave a value for 43, and was 0.13 eV off on average (7% of the gap). That missed our marks, but beat predicting no change between like cases. Against 24 measured levels of transition metals placed likewise, HSE06 was 0.18 eV off on average (13% of the gap). That passed our check. Against 9 measured levels in insulators, which are less surely assigned, HSE06 gave a value for 7, and was 0.54 eV off on average (8% of the insulator's calculated gap), mostly too low. That missed our marks, but beat predicting no change between like cases. Against 36 measured valence offsets at insulators, HSE06 was 0.73 eV off on average (36% of their size), mostly too low. That missed our marks, but beat predicting no change between like cases. HSE06's isotropic hyperfine couplings were a median of 22% from 9 measured ones. That missed our marks, but beat predicting no change between like cases."], "members": [{"member": "1.1 Å into the amorphous SiO₂ from interface 1, the metal face, (0001), of Al₀.₂₅Ga₀.₇₅N under SiO₂ (at O238, which was bonded to one Al and one Si)", "note": "The starts as nitrite, in charge +5, lay too high to count or didn't keep that charge at the defect, in HSE06 too.", "HSE06": 3.34, "HISS": 2.52, "r²SCAN": 4.96}, {"member": "1.3 Å into the amorphous SiO₂ from interface 1, the metal face, (0001), of Al₀.₂₅Ga₀.₇₅N under SiO₂ (at O243, which was bonded to two Si and one Ga)", "note": "In HSE06 these atoms have left their sites in the clean stack, by up to 3.3 Å: in charge +5, +3 and +2, Si204 and O261; in charge +4, Si204, O228, O242 and O261. The energies and levels of such a charge include that rearrangement. In HSE06's charge +5 and +4 the defect's rebonding has left Si189 short of a bond, about 5 Å away and 4.1 Å into the amorphous SiO₂ from interface 1, the metal face, (0001), of Al₀.₂₅Ga₀.₇₅N under SiO₂. A carrier on such an atom counts as staying at the defect, but the place given and the model of the images don't follow it there. A cell of twice the area moves HSE06's energy of charge +5 by -0.17 eV and +4 by -0.25 eV, so the values aren't converged to better than that.", "HSE06": 3.65, "HISS": 2.87}], "agreement": {"margin": 0.05, "all methods": {"on_each_member's_sign": {"agree": 2, "disagree": 0}, "on_each_pair's_order": {"agree": 1, "disagree": 0}}, "HISS against HSE06": {"on_each_member's_sign": {"agree": 2, "disagree": 0}, "on_each_pair's_order": {"agree": 1, "disagree": 0}, "mean_difference": -0.8, "mean_absolute_difference_as_percent_of_the_mean_size": 22.9, "mean_absolute_difference_in_changes_between_members_as_percent_of_their_mean_size": 12.9}}}, {"quantity": "the formation energy of charge +2, in eV, with atoms exchanged with their elements and the Fermi level at the valence edge of Al₀.₂₅Ga₀.₇₅N", "methods_and_checks": ["Plane-wave PAW DFT, with waves that fade out about a cutoff of 510 eV and end at 561, the one k-point (¼, ¼, ¼) and 0.01 eV of Gaussian smearing. The meta-GGA r²SCAN and the screened hybrid HSE06 each relaxed all the atoms, at a fixed lattice. Each cell is a periodic stack of 200 to 350 atoms or so, and a charge's images are corrected for in a model of layered dielectrics. Each charge has the lowest form that a search found near that site with the charge kept at the defect. Where a level lies outside the stack's gap, one of its charges is only metastable, and may lie several eV over a form that gives its carrier to the bands. A layer's band edges are calculated apart, in the same functional on a k-mesh, and lined up by the potential at its inner atoms. They are the bulk material's, and lack a thin layer's confinement, though a monolayer's are those of the lone sheet. A crystal's have r²SCAN's shift from spin–orbit coupling, which nothing else has, and a glass's lie in the tails of its bands. Against 10 measured levels of dangling bonds at Si and SiC under SiO₂, HSE06 was 0.58 eV off on average (28% of the gap). That failed our check, as it did no better between like cases than predicting no change. On Si its +1/0 levels were on average 0.31 eV too low (28%), and its 0/−1 levels 0.13 eV too high (12%). On SiC those of a C adatom over a second-layer C, which may not be the measured centre, were 2.01 eV too high (62%). On the hollow site, which was tried afterwards, its +1/0 level was 0.43 eV too low (13%), and its 0/−1 level 0.92 eV too high (28%). Against 46 measured levels of main-group defects in bulk crystals, placed in the middle of such stacks' channels, HSE06 gave a value for 43, and was 0.13 eV off on average (7% of the gap). That missed our marks, but beat predicting no change between like cases. Against 24 measured levels of transition metals placed likewise, HSE06 was 0.18 eV off on average (13% of the gap). That passed our check. Against 9 measured levels in insulators, which are less surely assigned, HSE06 gave a value for 7, and was 0.54 eV off on average (8% of the insulator's calculated gap), mostly too low. That missed our marks, but beat predicting no change between like cases. Against 36 measured valence offsets at insulators, HSE06 was 0.73 eV off on average (36% of their size), mostly too low. That missed our marks, but beat predicting no change between like cases. HSE06's isotropic hyperfine couplings were a median of 22% from 9 measured ones. That missed our marks, but beat predicting no change between like cases."], "members": [{"member": "1.1 Å into the amorphous SiO₂ from interface 1, the metal face, (0001), of Al₀.₂₅Ga₀.₇₅N under SiO₂ (at O238, which was bonded to one Al and one Si)", "note": "The starts as nitrite, in charge +5, lay too high to count or didn't keep that charge at the defect, in HSE06 too.", "HSE06": 3.15, "HISS": 2.57, "r²SCAN": 4.4}, {"member": "1.3 Å into the amorphous SiO₂ from interface 1, the metal face, (0001), of Al₀.₂₅Ga₀.₇₅N under SiO₂ (at O243, which was bonded to two Si and one Ga)", "note": "In HSE06 these atoms have left their sites in the clean stack, by up to 3.3 Å: in charge +5, +3 and +2, Si204 and O261; in charge +4, Si204, O228, O242 and O261. The energies and levels of such a charge include that rearrangement. In HSE06's charge +5 and +4 the defect's rebonding has left Si189 short of a bond, about 5 Å away and 4.1 Å into the amorphous SiO₂ from interface 1, the metal face, (0001), of Al₀.₂₅Ga₀.₇₅N under SiO₂. A carrier on such an atom counts as staying at the defect, but the place given and the model of the images don't follow it there. A cell of twice the area moves HSE06's energy of charge +5 by -0.17 eV and +4 by -0.25 eV, so the values aren't converged to better than that.", "HSE06": 2.82, "HISS": 2.18, "r²SCAN": 4.1}, {"member": "2.2 Å into the amorphous SiO₂ from interface 1, the metal face, (0001), of Al₀.₂₅Ga₀.₇₅N under SiO₂ (at O263, which was bonded to two Si)", "note": "In HSE06 these atoms have left their sites in the clean stack, by up to 2.1 Å: in charge +2, −1 and −2, O154. The energies and levels of such a charge include that rearrangement. ", "HSE06": 3.11, "HISS": 2.42, "r²SCAN": 4.46}, {"member": "5.6 Å into the amorphous SiO₂ from interface 1, the metal face, (0001), of Al₀.₂₅Ga₀.₇₅N under SiO₂ (at O218, which was bonded to two Si)", "note": "The starts as nitrite, in charge +5, lay too high to count or didn't keep that charge at the defect, in HSE06 too.", "HSE06": 4.26, "HISS": 3.6, "r²SCAN": 5.47}], "agreement": {"margin": 0.05, "all methods": {"on_each_member's_sign": {"agree": 4, "disagree": 0}, "on_each_pair's_order": {"agree": 5, "disagree": 1}}, "HISS against HSE06": {"on_each_member's_sign": {"agree": 4, "disagree": 0}, "on_each_pair's_order": {"agree": 5, "disagree": 0, "too_close_to_tell": 1}, "mean_difference": -0.642, "mean_absolute_difference_as_percent_of_the_mean_size": 19.3, "mean_absolute_difference_in_changes_between_members_as_percent_of_their_mean_size": 8.0}, "r²SCAN against HSE06": {"on_each_member's_sign": {"agree": 4, "disagree": 0}, "on_each_pair's_order": {"agree": 5, "disagree": 0, "too_close_to_tell": 1}, "mean_difference": 1.27, "mean_absolute_difference_as_percent_of_the_mean_size": 38.2, "mean_absolute_difference_in_changes_between_members_as_percent_of_their_mean_size": 10.3}}}, {"quantity": "the formation energy of charge +1, in eV, with atoms exchanged with their elements and the Fermi level at the valence edge of Al₀.₂₅Ga₀.₇₅N", "methods_and_checks": ["Plane-wave PAW DFT, with waves that fade out about a cutoff of 510 eV and end at 561, the one k-point (¼, ¼, ¼) and 0.01 eV of Gaussian smearing. The meta-GGA r²SCAN and the screened hybrid HSE06 each relaxed all the atoms, at a fixed lattice. Each cell is a periodic stack of 200 to 350 atoms or so, and a charge's images are corrected for in a model of layered dielectrics. Each charge has the lowest form that a search found near that site with the charge kept at the defect. Where a level lies outside the stack's gap, one of its charges is only metastable, and may lie several eV over a form that gives its carrier to the bands. A layer's band edges are calculated apart, in the same functional on a k-mesh, and lined up by the potential at its inner atoms. They are the bulk material's, and lack a thin layer's confinement, though a monolayer's are those of the lone sheet. A crystal's have r²SCAN's shift from spin–orbit coupling, which nothing else has, and a glass's lie in the tails of its bands. Against 10 measured levels of dangling bonds at Si and SiC under SiO₂, HSE06 was 0.58 eV off on average (28% of the gap). That failed our check, as it did no better between like cases than predicting no change. On Si its +1/0 levels were on average 0.31 eV too low (28%), and its 0/−1 levels 0.13 eV too high (12%). On SiC those of a C adatom over a second-layer C, which may not be the measured centre, were 2.01 eV too high (62%). On the hollow site, which was tried afterwards, its +1/0 level was 0.43 eV too low (13%), and its 0/−1 level 0.92 eV too high (28%). Against 46 measured levels of main-group defects in bulk crystals, placed in the middle of such stacks' channels, HSE06 gave a value for 43, and was 0.13 eV off on average (7% of the gap). That missed our marks, but beat predicting no change between like cases. Against 24 measured levels of transition metals placed likewise, HSE06 was 0.18 eV off on average (13% of the gap). That passed our check. Against 9 measured levels in insulators, which are less surely assigned, HSE06 gave a value for 7, and was 0.54 eV off on average (8% of the insulator's calculated gap), mostly too low. That missed our marks, but beat predicting no change between like cases. Against 36 measured valence offsets at insulators, HSE06 was 0.73 eV off on average (36% of their size), mostly too low. That missed our marks, but beat predicting no change between like cases. HSE06's isotropic hyperfine couplings were a median of 22% from 9 measured ones. That missed our marks, but beat predicting no change between like cases."], "members": [{"member": "1.1 Å into the amorphous SiO₂ from interface 1, the metal face, (0001), of Al₀.₂₅Ga₀.₇₅N under SiO₂ (at O238, which was bonded to one Al and one Si)", "note": "The starts as nitrite, in charge +5, lay too high to count or didn't keep that charge at the defect, in HSE06 too.", "HSE06": 3.78, "HISS": 3.65, "r²SCAN": 4.48}, {"member": "1.3 Å into the amorphous SiO₂ from interface 1, the metal face, (0001), of Al₀.₂₅Ga₀.₇₅N under SiO₂ (at O243, which was bonded to two Si and one Ga)", "note": "In HSE06 these atoms have left their sites in the clean stack, by up to 3.3 Å: in charge +5, +3 and +2, Si204 and O261; in charge +4, Si204, O228, O242 and O261. The energies and levels of such a charge include that rearrangement. In HSE06's charge +5 and +4 the defect's rebonding has left Si189 short of a bond, about 5 Å away and 4.1 Å into the amorphous SiO₂ from interface 1, the metal face, (0001), of Al₀.₂₅Ga₀.₇₅N under SiO₂. A carrier on such an atom counts as staying at the defect, but the place given and the model of the images don't follow it there. A cell of twice the area moves HSE06's energy of charge +5 by -0.17 eV and +4 by -0.25 eV, so the values aren't converged to better than that.", "HSE06": 4.08, "HISS": 3.97, "r²SCAN": 4.7}, {"member": "2.2 Å into the amorphous SiO₂ from interface 1, the metal face, (0001), of Al₀.₂₅Ga₀.₇₅N under SiO₂ (at O263, which was bonded to two Si)", "note": "In HSE06 these atoms have left their sites in the clean stack, by up to 2.1 Å: in charge +2, −1 and −2, O154. The energies and levels of such a charge include that rearrangement. ", "HSE06": 3.95, "HISS": 3.64, "r²SCAN": 4.76}, {"member": "5.6 Å into the amorphous SiO₂ from interface 1, the metal face, (0001), of Al₀.₂₅Ga₀.₇₅N under SiO₂ (at O218, which was bonded to two Si)", "note": "The starts as nitrite, in charge +5, lay too high to count or didn't keep that charge at the defect, in HSE06 too.", "HSE06": 4.73, "HISS": 4.28, "r²SCAN": 5.22}], "agreement": {"margin": 0.05, "all methods": {"on_each_member's_sign": {"agree": 4, "disagree": 0}, "on_each_pair's_order": {"agree": 4, "disagree": 1, "too_close_to_tell": 1}}, "HISS against HSE06": {"on_each_member's_sign": {"agree": 4, "disagree": 0}, "on_each_pair's_order": {"agree": 5, "disagree": 0, "too_close_to_tell": 1}, "mean_difference": -0.25, "mean_absolute_difference_as_percent_of_the_mean_size": 6.0, "mean_absolute_difference_in_changes_between_members_as_percent_of_their_mean_size": 40.3}, "r²SCAN against HSE06": {"on_each_member's_sign": {"agree": 4, "disagree": 0}, "on_each_pair's_order": {"agree": 5, "disagree": 1}, "mean_difference": 0.655, "mean_absolute_difference_as_percent_of_the_mean_size": 15.8, "mean_absolute_difference_in_changes_between_members_as_percent_of_their_mean_size": 34.9}}}, {"quantity": "the formation energy of charge 0, in eV, with atoms exchanged with their elements", "methods_and_checks": ["Plane-wave PAW DFT, with waves that fade out about a cutoff of 510 eV and end at 561, the one k-point (¼, ¼, ¼) and 0.01 eV of Gaussian smearing. The meta-GGA r²SCAN and the screened hybrid HSE06 each relaxed all the atoms, at a fixed lattice. Each cell is a periodic stack of 200 to 350 atoms or so, and a charge's images are corrected for in a model of layered dielectrics. Each charge has the lowest form that a search found near that site with the charge kept at the defect. Where a level lies outside the stack's gap, one of its charges is only metastable, and may lie several eV over a form that gives its carrier to the bands. A layer's band edges are calculated apart, in the same functional on a k-mesh, and lined up by the potential at its inner atoms. They are the bulk material's, and lack a thin layer's confinement, though a monolayer's are those of the lone sheet. A crystal's have r²SCAN's shift from spin–orbit coupling, which nothing else has, and a glass's lie in the tails of its bands. Against 10 measured levels of dangling bonds at Si and SiC under SiO₂, HSE06 was 0.58 eV off on average (28% of the gap). That failed our check, as it did no better between like cases than predicting no change. On Si its +1/0 levels were on average 0.31 eV too low (28%), and its 0/−1 levels 0.13 eV too high (12%). On SiC those of a C adatom over a second-layer C, which may not be the measured centre, were 2.01 eV too high (62%). On the hollow site, which was tried afterwards, its +1/0 level was 0.43 eV too low (13%), and its 0/−1 level 0.92 eV too high (28%). Against 46 measured levels of main-group defects in bulk crystals, placed in the middle of such stacks' channels, HSE06 gave a value for 43, and was 0.13 eV off on average (7% of the gap). That missed our marks, but beat predicting no change between like cases. Against 24 measured levels of transition metals placed likewise, HSE06 was 0.18 eV off on average (13% of the gap). That passed our check. Against 9 measured levels in insulators, which are less surely assigned, HSE06 gave a value for 7, and was 0.54 eV off on average (8% of the insulator's calculated gap), mostly too low. That missed our marks, but beat predicting no change between like cases. Against 36 measured valence offsets at insulators, HSE06 was 0.73 eV off on average (36% of their size), mostly too low. That missed our marks, but beat predicting no change between like cases. HSE06's isotropic hyperfine couplings were a median of 22% from 9 measured ones. That missed our marks, but beat predicting no change between like cases."], "members": [{"member": "1.1 Å into the amorphous SiO₂ from interface 1, the metal face, (0001), of Al₀.₂₅Ga₀.₇₅N under SiO₂ (at O238, which was bonded to one Al and one Si)", "note": "The starts as nitrite, in charge +5, lay too high to count or didn't keep that charge at the defect, in HSE06 too.", "HSE06": 5.45, "HISS": 5.57, "r²SCAN": 5.38}, {"member": "1.3 Å into the amorphous SiO₂ from interface 1, the metal face, (0001), of Al₀.₂₅Ga₀.₇₅N under SiO₂ (at O243, which was bonded to two Si and one Ga)", "note": "In HSE06 these atoms have left their sites in the clean stack, by up to 3.3 Å: in charge +5, +3 and +2, Si204 and O261; in charge +4, Si204, O228, O242 and O261. The energies and levels of such a charge include that rearrangement. In HSE06's charge +5 and +4 the defect's rebonding has left Si189 short of a bond, about 5 Å away and 4.1 Å into the amorphous SiO₂ from interface 1, the metal face, (0001), of Al₀.₂₅Ga₀.₇₅N under SiO₂. A carrier on such an atom counts as staying at the defect, but the place given and the model of the images don't follow it there. A cell of twice the area moves HSE06's energy of charge +5 by -0.17 eV and +4 by -0.25 eV, so the values aren't converged to better than that.", "HSE06": 4.31, "HISS": 4.44, "r²SCAN": 4.19}, {"member": "2.2 Å into the amorphous SiO₂ from interface 1, the metal face, (0001), of Al₀.₂₅Ga₀.₇₅N under SiO₂ (at O263, which was bonded to two Si)", "note": "In HSE06 these atoms have left their sites in the clean stack, by up to 2.1 Å: in charge +2, −1 and −2, O154. The energies and levels of such a charge include that rearrangement. ", "HSE06": 5.2, "HISS": 5.27, "r²SCAN": 5.09}, {"member": "5.6 Å into the amorphous SiO₂ from interface 1, the metal face, (0001), of Al₀.₂₅Ga₀.₇₅N under SiO₂ (at O218, which was bonded to two Si)", "note": "The starts as nitrite, in charge +5, lay too high to count or didn't keep that charge at the defect, in HSE06 too.", "HSE06": 5.06, "HISS": 5.14, "r²SCAN": 4.98}], "agreement": {"margin": 0.05, "all methods": {"on_each_member's_sign": {"agree": 4, "disagree": 0}, "on_each_pair's_order": {"agree": 6, "disagree": 0}}, "HISS against HSE06": {"on_each_member's_sign": {"agree": 4, "disagree": 0}, "on_each_pair's_order": {"agree": 6, "disagree": 0}, "mean_difference": 0.1, "mean_absolute_difference_as_percent_of_the_mean_size": 2.0, "mean_absolute_difference_in_changes_between_members_as_percent_of_their_mean_size": 6.2}, "r²SCAN against HSE06": {"on_each_member's_sign": {"agree": 4, "disagree": 0}, "on_each_pair's_order": {"agree": 6, "disagree": 0}, "mean_difference": -0.095, "mean_absolute_difference_as_percent_of_the_mean_size": 1.9, "mean_absolute_difference_in_changes_between_members_as_percent_of_their_mean_size": 5.1}}}, {"quantity": "the formation energy of charge −1, in eV, with atoms exchanged with their elements and the Fermi level at the valence edge of Al₀.₂₅Ga₀.₇₅N", "methods_and_checks": ["Plane-wave PAW DFT, with waves that fade out about a cutoff of 510 eV and end at 561, the one k-point (¼, ¼, ¼) and 0.01 eV of Gaussian smearing. The meta-GGA r²SCAN and the screened hybrid HSE06 each relaxed all the atoms, at a fixed lattice. Each cell is a periodic stack of 200 to 350 atoms or so, and a charge's images are corrected for in a model of layered dielectrics. Each charge has the lowest form that a search found near that site with the charge kept at the defect. Where a level lies outside the stack's gap, one of its charges is only metastable, and may lie several eV over a form that gives its carrier to the bands. A layer's band edges are calculated apart, in the same functional on a k-mesh, and lined up by the potential at its inner atoms. They are the bulk material's, and lack a thin layer's confinement, though a monolayer's are those of the lone sheet. A crystal's have r²SCAN's shift from spin–orbit coupling, which nothing else has, and a glass's lie in the tails of its bands. Against 10 measured levels of dangling bonds at Si and SiC under SiO₂, HSE06 was 0.58 eV off on average (28% of the gap). That failed our check, as it did no better between like cases than predicting no change. On Si its +1/0 levels were on average 0.31 eV too low (28%), and its 0/−1 levels 0.13 eV too high (12%). On SiC those of a C adatom over a second-layer C, which may not be the measured centre, were 2.01 eV too high (62%). On the hollow site, which was tried afterwards, its +1/0 level was 0.43 eV too low (13%), and its 0/−1 level 0.92 eV too high (28%). Against 46 measured levels of main-group defects in bulk crystals, placed in the middle of such stacks' channels, HSE06 gave a value for 43, and was 0.13 eV off on average (7% of the gap). That missed our marks, but beat predicting no change between like cases. Against 24 measured levels of transition metals placed likewise, HSE06 was 0.18 eV off on average (13% of the gap). That passed our check. Against 9 measured levels in insulators, which are less surely assigned, HSE06 gave a value for 7, and was 0.54 eV off on average (8% of the insulator's calculated gap), mostly too low. That missed our marks, but beat predicting no change between like cases. Against 36 measured valence offsets at insulators, HSE06 was 0.73 eV off on average (36% of their size), mostly too low. That missed our marks, but beat predicting no change between like cases. HSE06's isotropic hyperfine couplings were a median of 22% from 9 measured ones. That missed our marks, but beat predicting no change between like cases."], "members": [{"member": "1.1 Å into the amorphous SiO₂ from interface 1, the metal face, (0001), of Al₀.₂₅Ga₀.₇₅N under SiO₂ (at O238, which was bonded to one Al and one Si)", "note": "The starts as nitrite, in charge +5, lay too high to count or didn't keep that charge at the defect, in HSE06 too.", "HSE06": 8.09, "HISS": 8.76, "r²SCAN": 7.51}, {"member": "1.3 Å into the amorphous SiO₂ from interface 1, the metal face, (0001), of Al₀.₂₅Ga₀.₇₅N under SiO₂ (at O243, which was bonded to two Si and one Ga)", "note": "In HSE06 these atoms have left their sites in the clean stack, by up to 3.3 Å: in charge +5, +3 and +2, Si204 and O261; in charge +4, Si204, O228, O242 and O261. The energies and levels of such a charge include that rearrangement. In HSE06's charge +5 and +4 the defect's rebonding has left Si189 short of a bond, about 5 Å away and 4.1 Å into the amorphous SiO₂ from interface 1, the metal face, (0001), of Al₀.₂₅Ga₀.₇₅N under SiO₂. A carrier on such an atom counts as staying at the defect, but the place given and the model of the images don't follow it there. A cell of twice the area moves HSE06's energy of charge +5 by -0.17 eV and +4 by -0.25 eV, so the values aren't converged to better than that.", "HSE06": 5.95, "HISS": 6.55, "r²SCAN": 5.36}, {"member": "2.2 Å into the amorphous SiO₂ from interface 1, the metal face, (0001), of Al₀.₂₅Ga₀.₇₅N under SiO₂ (at O263, which was bonded to two Si)", "note": "In HSE06 these atoms have left their sites in the clean stack, by up to 2.1 Å: in charge +2, −1 and −2, O154. The energies and levels of such a charge include that rearrangement. ", "HSE06": 6.49, "HISS": 7.3, "r²SCAN": 5.76}, {"member": "5.6 Å into the amorphous SiO₂ from interface 1, the metal face, (0001), of Al₀.₂₅Ga₀.₇₅N under SiO₂ (at O218, which was bonded to two Si)", "note": "The starts as nitrite, in charge +5, lay too high to count or didn't keep that charge at the defect, in HSE06 too.", "HSE06": 7.64, "HISS": 8.31, "r²SCAN": 7.0}], "agreement": {"margin": 0.05, "all methods": {"on_each_member's_sign": {"agree": 4, "disagree": 0}, "on_each_pair's_order": {"agree": 6, "disagree": 0}}, "HISS against HSE06": {"on_each_member's_sign": {"agree": 4, "disagree": 0}, "on_each_pair's_order": {"agree": 6, "disagree": 0}, "mean_difference": 0.688, "mean_absolute_difference_as_percent_of_the_mean_size": 9.8, "mean_absolute_difference_in_changes_between_members_as_percent_of_their_mean_size": 8.3}, "r²SCAN against HSE06": {"on_each_member's_sign": {"agree": 4, "disagree": 0}, "on_each_pair's_order": {"agree": 6, "disagree": 0}, "mean_difference": -0.635, "mean_absolute_difference_as_percent_of_the_mean_size": 9.0, "mean_absolute_difference_in_changes_between_members_as_percent_of_their_mean_size": 6.6}}}, {"quantity": "the level +2/0, in eV over the valence edge of Al₀.₂₅Ga₀.₇₅N", "methods_and_checks": ["Plane-wave PAW DFT, with waves that fade out about a cutoff of 510 eV and end at 561, the one k-point (¼, ¼, ¼) and 0.01 eV of Gaussian smearing. The meta-GGA r²SCAN and the screened hybrid HSE06 each relaxed all the atoms, at a fixed lattice. Each cell is a periodic stack of 200 to 350 atoms or so, and a charge's images are corrected for in a model of layered dielectrics. Each charge has the lowest form that a search found near that site with the charge kept at the defect. Where a level lies outside the stack's gap, one of its charges is only metastable, and may lie several eV over a form that gives its carrier to the bands. A layer's band edges are calculated apart, in the same functional on a k-mesh, and lined up by the potential at its inner atoms. They are the bulk material's, and lack a thin layer's confinement, though a monolayer's are those of the lone sheet. A crystal's have r²SCAN's shift from spin–orbit coupling, which nothing else has, and a glass's lie in the tails of its bands. Against 10 measured levels of dangling bonds at Si and SiC under SiO₂, HSE06 was 0.58 eV off on average (28% of the gap). That failed our check, as it did no better between like cases than predicting no change. On Si its +1/0 levels were on average 0.31 eV too low (28%), and its 0/−1 levels 0.13 eV too high (12%). On SiC those of a C adatom over a second-layer C, which may not be the measured centre, were 2.01 eV too high (62%). On the hollow site, which was tried afterwards, its +1/0 level was 0.43 eV too low (13%), and its 0/−1 level 0.92 eV too high (28%). Against 46 measured levels of main-group defects in bulk crystals, placed in the middle of such stacks' channels, HSE06 gave a value for 43, and was 0.13 eV off on average (7% of the gap). That missed our marks, but beat predicting no change between like cases. Against 24 measured levels of transition metals placed likewise, HSE06 was 0.18 eV off on average (13% of the gap). That passed our check. Against 9 measured levels in insulators, which are less surely assigned, HSE06 gave a value for 7, and was 0.54 eV off on average (8% of the insulator's calculated gap), mostly too low. That missed our marks, but beat predicting no change between like cases. Against 36 measured valence offsets at insulators, HSE06 was 0.73 eV off on average (36% of their size), mostly too low. That missed our marks, but beat predicting no change between like cases. HSE06's isotropic hyperfine couplings were a median of 22% from 9 measured ones. That missed our marks, but beat predicting no change between like cases."], "members": [{"member": "1.3 Å into the amorphous SiO₂ from interface 1, the metal face, (0001), of Al₀.₂₅Ga₀.₇₅N under SiO₂ (at O243, which was bonded to two Si and one Ga)", "note": "In HSE06 these atoms have left their sites in the clean stack, by up to 3.3 Å: in charge +5, +3 and +2, Si204 and O261; in charge +4, Si204, O228, O242 and O261. The energies and levels of such a charge include that rearrangement. In HSE06's charge +5 and +4 the defect's rebonding has left Si189 short of a bond, about 5 Å away and 4.1 Å into the amorphous SiO₂ from interface 1, the metal face, (0001), of Al₀.₂₅Ga₀.₇₅N under SiO₂. A carrier on such an atom counts as staying at the defect, but the place given and the model of the images don't follow it there. A cell of twice the area moves HSE06's energy of charge +5 by -0.17 eV and +4 by -0.25 eV, so the values aren't converged to better than that.", "HSE06": 0.75, "HISS": 1.13, "TASK": -0.04, "r²SCAN": 0.05}, {"member": "5.6 Å into the amorphous SiO₂ from interface 1, the metal face, (0001), of Al₀.₂₅Ga₀.₇₅N under SiO₂ (at O218, which was bonded to two Si)", "note": "The starts as nitrite, in charge +5, lay too high to count or didn't keep that charge at the defect, in HSE06 too.", "HSE06": 0.4, "HISS": 0.77, "TASK": -0.33, "r²SCAN": -0.24}], "agreement": {"margin": 0.05, "HISS against HSE06": {"on_each_member's_sign": {"agree": 2, "disagree": 0}, "on_each_pair's_order": {"agree": 1, "disagree": 0}, "mean_difference": 0.375, "mean_absolute_difference_as_percent_of_the_mean_size": 65.2, "mean_absolute_difference_in_changes_between_members_as_percent_of_their_mean_size": 2.9}, "TASK against HSE06": {"on_each_member's_sign": {"agree": 0, "disagree": 1, "too_close_to_tell": 1}, "on_each_pair's_order": {"agree": 1, "disagree": 0}, "mean_difference": -0.76, "mean_absolute_difference_as_percent_of_the_mean_size": 132.2, "mean_absolute_difference_in_changes_between_members_as_percent_of_their_mean_size": 17.1}, "r²SCAN against HSE06": {"on_each_member's_sign": {"agree": 0, "disagree": 1, "too_close_to_tell": 1}, "on_each_pair's_order": {"agree": 1, "disagree": 0}, "mean_difference": -0.67, "mean_absolute_difference_as_percent_of_the_mean_size": 116.5, "mean_absolute_difference_in_changes_between_members_as_percent_of_their_mean_size": 17.1}}}]}